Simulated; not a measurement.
{"formula": "La4YAg", "space_group": "P4/mmm", "property": "Bader charges", "method": {"name": "r²SCAN, with Bader's analysis of the density", "program": "our DFT code", "known_error": "In our tests on over 100 crystals, our DFT code's and VASP's mean charges of an element differed by 0.01 e in the median, and by about 0.3 e at most, in perchlorates, where our DFT code's match a calculation with all the electrons."}, "notes": ["Sites are numbered by element in the order of the structure's list, and are given only where an element's atoms differ by 0.05 e or more.", "A Bader charge is not an oxidation state: in a salt it's usually smaller, and in an alloy it also counts how the atoms share the space.", "Our own script averages the atoms' charges, and gives any maximum of the density on a bond between two like atoms of a non-metal or metalloid to those atoms.", "The remaining notes are on the crystal's structure and ground state.", "r²SCAN can give a metal moments that are too large, or that the real one lacks, and can choose the wrong order."], "caution": "Some of these results are doubtful; see the notes after them.", "structure": {"cell": {"a": 3.795, "c": 14.283}, "sites": [["La", "2g", 0, 0, 0.3658], ["La", "2h", 0.5, 0.5, 0.1811], ["Y", "1a", 0, 0, 0], ["Ag", "1d", 0.5, 0.5, 0.5]], "relaxed_in": "r²SCAN", "starting_structure": "a calculated one from the Alexandria database"}, "values": {"mean_charges_e": null}, "ground_state": {"method": "r²SCAN", "program": "our DFT code", "energy_above_hull_meV_per_atom": 27, "magnetic_order": "ferrimagnetic"}, "notes_on_the_results": {"notes": ["A run for this analysis departs from the ground state's: the energy differs by over 25 meV per atom and a moment differs by 0.53 μB. So one of the two isn't converged, or they are in different states. For that reason its figures, which follow, don't count as the crystal's values.", "Bader charges, in e, as each element's mean: La +0.35, Y −0.02 and Ag −1.34.", "The density has maxima away from the nuclei, whose 0.04 electrons per formula unit belong to no atom.", "Where an element's atoms differ, their charges by site are: La1 +0.70 and La2 +0.00.", "The atoms' regions have mean volumes, in Å³, of: La 34.4, Y 36.1 and Ag 31.5."]}, "run_times": {"this_property": ["Our DFT code, r²SCAN single point with Bader charges, 2 runs (6 atoms, 486 k-points, spin-polarised): 2.2 to 2.9 min each on 4 vCPUs (AMD EPYC)."]}}